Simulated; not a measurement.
{"formula": "Na2TlCeI6", "space_group": "R3", "property": "refractive index and optical absorption", "method": {"name": "r²SCAN+U by independent particles, moved to HSE06's gap, without excitons, local fields, phonons or spin–orbit coupling", "program": "dft", "known_error": "We have no test on magnets, and in our tests on 54 other crystals with direct gaps over 1.2 eV, it missed the refractive index measured below the gap by 3% on average."}, "notes": ["Spin–orbit coupling, which is left out, splits a partly filled f shell, and may change the gap and this spectrum markedly.", "The onsets share the error of HSE06's gap. We have no test on such magnets, and in our tests on 44 magnetic insulators of 3d metals HSE06 missed the measured gap by 0.7 eV on average.", "Coordinates of k are in the reciprocal axes of the conventional cell.", "The remaining notes are on the crystal's structure and ground state.", "In our tests on UO₂, CeO₂ and CeF₃, the gap in r²SCAN+U was about 1 to 3 eV too narrow (against the measured gaps in Chen and Kaltsoyannis, J. Phys. Chem. C 126, 11426, 2022; Lukens et al., Chemical Science, 2023; and Itoh et al., Journal of Luminescence, 2009).", "r²SCAN+U can choose the wrong magnetic order, or give one to a crystal that really has none."], "caution": "The crystal's structure or ground state is in some doubt; see the notes after the results.", "structure": {"cell": {"a": 8.155, "c": 22.458}, "sites": [["Na", "3a", 0, 0, 0], ["Na", "3a", 0, 0, 0.4889], ["Tl", "3a", 0, 0, 0.1889], ["Ce", "3a", 0, 0, 0.6768], ["I", "9b", -0.002, 0.3396, 0.4167], ["I", "9b", 0.0148, 0.6275, 0.2543]], "relaxed_in": "r²SCAN+U (U = 1 eV on Ce)", "starting_structure": "a calculated one from the Alexandria database"}, "values": {"refractive_index_at_long_wavelengths": 1.86, "electronic_permittivity": 3.47, "refractive_index_at_589_nm": 1.91, "birefringence_at_long_wavelengths": 0.004, "birefringence_at_589_nm": 0.004, "abbe_number": 26, "onset_of_direct_absorption_at_1_per_μm_eV": 4.1, "onset_above_band_gap_eV": 0.26, "onset_of_direct_absorption_at_10_per_μm_eV": 5.33, "direct_absorption_at_589_nm_per_μm": 0, "efficiency_of_an_ideal_solar_cell_0.5_μm_thick_by_direct_absorption_percent": 0.0}, "ground_state": {"method": "r²SCAN+U", "program": "dft", "energy_above_hull_meV_per_atom": 25, "magnetic_order": "ferromagnetic", "kind_of_order_is_decided_in_this_method": false}, "notes_on_the_results": {"notes": ["Every transition is moved up by 1.78 eV, which makes the least direct gap 3.88 eV, as in HSE06. The band gap in HSE06 is 3.85 eV, and without a phonon or the flip of a spin nothing is absorbed between the two.", "The transition across r²SCAN+U's least direct gap, at the zone-boundary point k = (0, 0.5, 1), is forbidden or nearly so: its Kane energy 2|p|²/m is under 0.01 eV. The first transition at that point whose mean Kane energy is 1 eV or more lies 2.21 eV higher.", "The polarisations' onsets lie close together: their spread, from where one reaches 1 per μm to where all do, is 0.02 eV.", "Up to 11 eV, the mean ε₂, smoothed by 0.1 eV, has peaks of 4.9 at 6.3 eV, 5.0 at 7.2 eV and 4.5 at 9.8 eV.", "In a magnet one shift for all transitions is crude, and those within an ion's own shell, which colour many such crystals, are missing. With Tl, spin–orbit coupling could lower the edge by anything from almost nothing to about 1.2 eV, and no value from this spectrum is corrected for that. If p, d or f levels of Tl and I form a band edge, spin–orbit coupling mixes them, which can brighten a weak or forbidden transition, though not one that parity forbids. r²SCAN+U misplaces the f levels of Ce, so the transitions from or to them are unreliable.", "The remaining notes are on the crystal's structure and ground state.", "The magnetic order is undecided, since the lowest states are too close to rank with confidence. The spins lie 8.2 Å or more apart and hardly couple, so they would be paramagnetic at all but the lowest temperatures."]}, "run_times": {"this_property": ["HSE06 single point with band energies (10 atoms, 16 k-points, bands at 2 k-points, spin-polarised): 13 min on 16 vCPUs (Intel Xeon).", "r²SCAN+U single point with independent-particle optics, 2 runs (10 atoms, 98 k-points, spin-polarised): 76 s (1 k-point for the optics, 35 empty bands) and 12 min (84 empty bands, k·p interpolation between the k-points) on 16 vCPUs (Intel Xeon).", "Together these used 6.8 vCPU-hours."]}}